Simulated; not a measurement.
{"formula": "GaAl3N4", "space_group": "Cm", "property": "point defect", "of": {"defect": "interstitial H"}, "method": {"name": "r²SCAN supercell at one k-point, searched from several starting structures in PBEsol, corrected for its size, and set against HSE06's band edges", "program": "VASP 6.6.1, with our DFT code for the band edges and the permittivity, and pydefect 0.10.1 for the correction", "known_error": "Hydrogen's levels were 0.07 eV from measured ones on average in eight semiconductors, though in wide gaps it came out deep where a shallow state is also seen; formation energies were 0.5 eV off for Schottky and Frenkel pairs, nearly all in halides, and a like calculation of neutral oxygen vacancies was 0.8 eV off."}, "notes": ["Charges from +1 to −1 were calculated, in a supercell of 64 atoms whose images lie 9.7 Å apart. There, at one mean-value k-point, away from Γ, VASP relaxed eleven defect structures with PBEsol, and then, with r²SCAN, the best at each charge that the defect held. A relaxation stops, often at its first step in the second functional, once it is predicted to gain under 4 meV more in the first or 8 meV in the second, and that gain is counted. One that runs out of steps may have up to 50 meV left. The size correction (after Kumagai and Oba) uses a static permittivity of 8.1 to 9.4 by axis.", "Only its likeliest places were calculated, so a lower one may have been missed. Only the nearest neighbours are listed, so longer bonds may be left out. HSE06 often makes so wide a gap too narrow, by a few tenths of an eV or, in the widest, by over 2 eV, so levels may lie further from one edge or both than is given, and one just inside the true gap may be missed. The edges' error also passes into the formation energies of charged states, and of those with a shallow or localised carrier.", "The remaining notes are on the crystal's structure and ground state.", "The gap in r²SCAN is typically 20 to 30% too narrow, by our tests."], "caution": "Some of these results are doubtful; see the notes after them.", "structure": {"cell": {"a": 11.437, "b": 3.125, "c": 5.41, "beta": 118.23}, "sites": [["Ga", "2a", 0, 0, 0], ["Al", "2a", 0.2479, 0, 0.5825], ["Al", "2a", 0.4992, 0, 0.4999], ["Al", "2a", 0.7503, 0, 0.0836], ["N", "2a", 0.1937, 0, 0.1936], ["N", "2a", 0.4357, 0, 0.7633], ["N", "2a", 0.6886, 0, 0.6899], ["N", "2a", 0.9389, 0, 0.2791]], "relaxed_in": "r²SCAN", "starting_structure": "an ordered model of a disordered alloy, made by putting other elements into a structure from the Materials Project or the Crystallography Open Database and relaxing it with the learned potential PET-OMat"}, "values": {"host_band_gap_eV": 4.89, "stable_charges": [1, -1], "transition_levels": [{"charges": "+1/-1", "above_valence_band_eV": 2.97, "below_conduction_band_eV": 1.92}], "formation_energy_with_fermi_level_at_valence_band_top_eV": {"+1": -0.12, "0": 3.6, "-1": 5.82}, "formation_energy_with_fermi_level_in_mid_gap_eV": 2.33, "growth_for_these_energies": {"favours_the_defect": "most", "chemical_potentials_from_elements_at_0_K_eV": {"H": -0.71}, "in_equilibrium_with": ["H₂ gas at 1000 K and 1 bar"]}}, "ground_state": {"method": "r²SCAN", "program": "our DFT code", "energy_above_hull_meV_per_atom": 5, "magnetic_order": "none"}, "notes_on_the_results": {"notes": ["Aligned by the mean electrostatic potential, HSE06's valence-band top lies 0.64 eV below r²SCAN's, and its conduction-band bottom 0.14 eV above r²SCAN's, whose gap is 4.12 eV with the supercell's settings. Unless it is said below, a deep level stays put while those edges move, so its depth changes by that edge's shift.", "The level (+1/−1) takes more than one electron at once (negative U), and there the charge 0 lies 0.75 eV higher.", "At a charge of +1, it has 1 N at 1.04 Å. At a charge of −1, it has 3 Al at 1.75 Å.", "H₂ is taken as no richer than at 1000 K and 1 bar, and all else is at 0 K. With the Fermi level less than 0.12 eV above the valence-band top its energy is below zero, so it would form until it had pushed the Fermi level back.", "Another form of this crystal is 3 meV per atom lower, so this one may be unstable to a distortion that this supercell can't hold."]}, "run_times": {"this_property": ["Our DFT code, r²SCAN single point (8 atoms, 120 k-points): 4 s on 4 vCPUs (Intel Xeon 6975P-C).", "Our DFT code, HSE06 single point (8 atoms, 72 k-points): 10 s on 16 vCPUs (AMD EPYC).", "Our DFT code, r²SCAN single point with band energies (8 atoms, 243 k-points, bands at 4 k-points): 7 s on 4 vCPUs (AMD EPYC 9R45).", "Our DFT code, r²SCAN DFPT Γ-point phonons, permittivity and Born charges with their ground state (8 atoms, 120 k-points, further k-points of its own for the field's response): 43 s on 4 vCPUs (Intel Xeon Platinum 8488C).", "pydefect, finite-size charge corrections, 11 runs: 2 to 3 s each on 4 vCPUs (AMD EPYC), summing to 23 s.", "Its runs, timed or not, include those on the perfect crystal, and any on an element, but not those behind its hull of competing phases."]}}